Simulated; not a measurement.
{"formula": "Y2BiAs", "space_group": "P6_3/mmc", "property": "electric field gradients and quadrupole couplings", "method": {"name": "r²SCAN+rVV10", "program": "dft", "known_error": "In our tests on 74 crystals, 83 quadrupole couplings of various elements lay typically 10% from the measured ones, and within 25% four times in five, though small ones can be far off."}, "notes": ["The gradients are for atoms at rest. Vzz is the tensor's principal value of largest size. A coupling is the size of eQVzz/h, for the isotope's tabulated quadrupole moment Q (Stone, IAEA, INDC(NDS)-0833, 2021, and for Bi arXiv:2503.19488). The gradients are calculated with harder PAW data than usual, which can change the gradients at elements other than Bi by about a tenth.", "Spin–orbit coupling is left out, which can move the gradients at and beside Bi. In our tests it moved some heavy elements' by next to nothing, and Bi's in Bi₂Se₃ by over half."], "caution": "Some of these results are doubtful; see the notes after them.", "structure": {"cell": {"a": 4.245, "c": 14.293}, "sites": [["Y", "4f", "1/3", "2/3", 0.612], ["Bi", "2c", "1/3", "2/3", 0.25], ["As", "2a", 0, 0, 0]], "relaxed_in": "r²SCAN+rVV10", "starting_structure": "a calculated one from the Alexandria database"}, "values": {"sites": {"Y": {"Vzz_1e21_V_per_m2": -1.87, "asymmetry": 0.0}, "Bi": {"Vzz_1e21_V_per_m2": -3.45, "asymmetry": 0.0, "Vzz_axis": "along c", "isotope": "209Bi", "quadrupole_coupling_size_MHz": 35.2, "highest_NQR_line_MHz": 5.87}, "As": {"Vzz_1e21_V_per_m2": -0.4, "asymmetry": 0.0, "isotope": "75As", "quadrupole_coupling_size_MHz": 2.97, "highest_NQR_line_MHz": 1.49}}}, "ground_state": {"method": "r²SCAN+rVV10", "program": "dft", "energy_above_hull_meV_per_atom": 48, "magnetic_order": "none"}, "notes_on_the_results": {"notes": ["At Bi, a coarser mesh of k-points changes the gradient by 9%.", "By Löwdin's projections, Bi's p orbital along the axis of Vzz holds 1.33 electrons, and the two across it 1.29 each on average. These counts move charge from anions to cations, so they compare only between sites with like neighbours, and to about 0.03 electron. In our tests an imbalance of under 0.2 electron followed the gradient poorly.", "At Y and As, a coarser mesh of k-points may change the gradient by up to a quarter, or by 0.04 × 10²¹ V/m² where it is small.", "The remaining notes are on the crystal's structure and ground state.", "Spin–orbit coupling takes the ground state's density of states at the Fermi level from 0.17 to 0.20 per eV per atom."]}, "run_times": {"this_property": ["r²SCAN+rVV10 single point with electric field gradients, 2 runs (8 atoms, 800 eV cutoff): 16 s (2,166 k-points) and 18 s (1,125 k-points) on 16 vCPUs (AMD EPYC).", "r²SCAN+rVV10 single point (8 atoms, 576 k-points): 36 s on 4 vCPUs (Intel Xeon).", "Together these used 11 vCPU-minutes."]}}